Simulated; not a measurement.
{"formula": "RbCr2PaO8", "space_group": "C2/m", "property": "Bader charges", "method": {"name": "r²SCAN, with Bader's analysis of the density", "program": "our DFT code", "known_error": "In our tests on over 100 crystals, our DFT code's and VASP's mean charges of an element differed by 0.01 e in the median, and by about 0.3 e at most, in perchlorates, where our DFT code's match a calculation with all the electrons."}, "notes": ["Sites are numbered by element in the order of the structure's list, and are given only where an element's atoms differ by 0.05 e or more.", "A Bader charge is not an oxidation state: in a salt it's usually smaller, and in an alloy it also counts how the atoms share the space.", "Our own script averages the atoms' charges, and gives any maximum of the density on a bond between two like atoms of a non-metal or metalloid to those atoms.", "The values leave out spin–orbit coupling.", "The remaining notes are on the crystal's structure and ground state.", "Few compounds of Pa have been made, so a missing competing phase is likelier than usual.", "r²SCAN can choose the wrong magnetic order, or give one to a crystal that really has none."], "caution": "The crystal's structure or ground state is in some doubt; see the notes after the results.", "values": {"mean_charges_e": {"Rb": 0.91, "Cr": 2.12, "Pa": 3.05, "O": -1.02}, "charges_of_unlike_sites_e": {"O1": -1.07, "O2": -0.83, "O3": -1.1}, "mean_basin_volumes_Å3": {"Rb": 27.2, "Cr": 8.1, "Pa": 16.2, "O": 18.7}}, "structure": {"cell": {"a": 10.06, "b": 5.696, "c": 7.834, "beta": 91.51}, "sites": [["Rb", "2a", 0, 0, 0], ["Cr", "4i", 0.332, 0, 0.2514], ["Pa", "2c", 0, 0, 0.5], ["O", "4i", 0.1808, 0, 0.3423], ["O", "4i", 0.3334, 0, 0.0482], ["O", "8j", 0.0772, 0.2581, 0.6727]], "relaxed_in": "r²SCAN", "starting_structure": "a calculated one from the Alexandria database"}, "ground_state": {"method": "r²SCAN", "program": "our DFT code", "energy_above_hull_meV_per_atom": 113, "magnetic_order": "ferromagnetic"}, "notes_on_the_results": {"notes": ["The basins leave out 7% of the cell, where the density is under 0.001 electrons per bohr³.", "The remaining notes are on the crystal's structure and ground state.", "The crystal's relaxation began in space group P-3m1 with 12 atoms in the primitive cell, and didn't keep that symmetry.", "Without a U, the gap in r²SCAN of a compound with moments on an open d shell can be several times too narrow."]}, "run_times": {"this_property": ["Our DFT code, r²SCAN single point with Bader charges (24 atoms, 144 k-points, spin-polarised): 37 s on 16 vCPUs (AMD EPYC)."]}}